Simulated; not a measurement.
{"formula": "Ca6PtAg5", "space_group": "Cmmm", "property": "Bader charges", "method": {"name": "r²SCAN, with Bader's analysis of the density", "program": "our DFT code", "known_error": "In our tests on over 100 crystals, our DFT code's and VASP's mean charges of an element differed by 0.01 e in the median, and by about 0.3 e at most, in perchlorates, where our DFT code's match a calculation with all the electrons."}, "notes": ["Sites are numbered by element in the order of the structure's list, and are given only where an element's atoms differ by 0.05 e or more.", "A Bader charge is not an oxidation state: in a salt it's usually smaller, and in an alloy it also counts how the atoms share the space.", "Our own script averages the atoms' charges, and gives any maximum of the density on a bond between two like atoms of a non-metal or metalloid to those atoms.", "Electrons between the atoms, as in an electride, count as an atom's unless the density has a maximum there.", "The values leave out spin–orbit coupling."], "values": {"mean_charges_e": {"Ca": 1.34, "Pt": -1.96, "Ag": -1.22}, "charges_of_unlike_sites_e": {"Ag1": -1.2, "Ag2": -1.19, "Ag3": -1.25}, "mean_basin_volumes_Å3": {"Ca": 14.6, "Pt": 36.7, "Ag": 33.1}}, "structure": {"cell": {"a": 5.145, "b": 15.463, "c": 7.292}, "sites": [["Ca", "4k", 0, 0, 0.2368], ["Ca", "8n", 0, 0.34, 0.2442], ["Pt", "2b", 0.5, 0, 0], ["Ag", "2c", 0.5, 0, 0.5], ["Ag", "4i", 0, 0.1746, 0], ["Ag", "4j", 0, 0.169, 0.5]], "relaxed_in": "r²SCAN", "starting_structure": "a calculated one from the Alexandria database"}, "ground_state": {"method": "r²SCAN", "program": "our DFT code", "energy_above_hull_meV_per_atom": 32, "magnetic_order": "none"}, "run_times": {"this_property": ["Our DFT code, r²SCAN single point with Bader charges (12 atoms, 320 k-points): 16 s on 16 vCPUs (AMD EPYC)."]}}